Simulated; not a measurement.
{"formula": "FeCoSn4", "space_group": "I422", "property": "Mössbauer parameters", "of": {"nucleus": "119Sn"}, "method": {"name": "r²SCAN", "program": "dft", "known_error": "In our tests its isomer shifts missed 27 measured ones by 0.12 mm/s on average, and its splittings were typically a quarter off, and too large for tin(II)."}, "notes": ["The parameters are for atoms at rest. Velocities are for the γ ray of 23.87 keV. The splitting has the sign of eQVzz, for the excited level's tabulated quadrupole moment Q of −132 mb (Stone, IAEA, INDC(NDS)-0833, 2021).", "The hyperfine field rests on the calculated magnetic order, leaves out its orbital and dipolar parts, and isn't given as a value. At Sb in Pd₂MnSb it was 15% too large (Phys. Rev. C 13, OSTI 7362589).", "The isomer shift is against CaSnO₃ or SnO₂, from the density at the nucleus by a straight line that is fitted to the measured shifts of 27 sites. How well it ranks similar crystals hasn't been tested.", "Spin–orbit coupling is left out, which can move the gradients at and beside Sn. In our tests it moved some heavy elements' by next to nothing, and Bi's in Bi₂Se₃ by over half.", "The gradients are those of the magnetic state, whose order, uneven filling of the orbitals or slight distortion can give a site a gradient or an asymmetry that the structure's symmetry forbids.", "A range runs over a site's atoms, which the magnetic state makes differ.", "The remaining notes are on the crystal's structure and ground state.", "r²SCAN puts the magnetic metals Cr, Fe and Co too low in energy beside many of their compounds, so one that has been made can seem unstable, most of all where that element is among its competing phases. r²SCAN puts grey tin, the reference for Sn, about 0.1 eV per atom too far below white tin, the metal (against the real difference in Mehl et al., arXiv:2010.07168). So a metal's formation energy can be about 0.1 eV too high for each Sn atom, as our fit to measured intermetallics also finds, with a wide scatter. That changes its energy above the hull only where elemental Sn is a competing phase.", "r²SCAN can give a metal moments that are too large, or that the real one lacks, and can choose the wrong order."], "caution": "The crystal's structure or ground state is in some doubt; see the notes after the results.", "structure": {"cell": {"a": 6.556, "c": 5.312}, "sites": [["Fe", "2a", 0, 0, 0], ["Co", "2b", 0, 0, 0.5], ["Sn", "8j", 0.3375, 0.8375, 0.25]], "relaxed_in": "r²SCAN", "starting_structure": "a calculated one from the Materials Project"}, "values": {"sites": {"Sn": {"isomer_shift_mm_per_s": {"from": 2.12, "to": 2.21}, "quadrupole_splitting_mm_per_s": {"from": 0.81, "to": 0.98}, "Vzz_1e21_V_per_m2": {"from": -11.6, "to": -9.5}, "asymmetry": {"from": 0.21, "to": 0.44}, "contact_hyperfine_field_T": null}}}, "ground_state": {"method": "r²SCAN", "program": "dft", "energy_above_hull_meV_per_atom": 213, "magnetic_order": "antiferromagnetic"}, "notes_on_the_results": {"notes": ["At Sn the calculation gives a contact hyperfine field of size 0.0 to 40.6 T.", "By Löwdin's projections, Sn's valence shell holds 1.52 s and 2.65 p electrons, of which the p orbital along the axis of Vzz holds 1.01 electrons, and the two across it 0.82 each on average. These counts move charge from anions to cations, so they compare only between sites with like neighbours, and to about 0.03 electron. In our tests an imbalance of under 0.2 electron followed the gradient poorly. In a few test crystals an s electron was worth about +3.6 mm/s of shift, and a p electron −0.4.", "The remaining notes are on the crystal's structure and ground state.", "In its magnetic order, a distortion shifts atoms by up to 0.02 Å, which is averaged out in the structure that is given."]}, "run_times": {"this_property": ["r²SCAN single point with electric field gradients, 2 runs (24 atoms, spin-polarised): 1.8 min (192 k-points) and 3.0 min (432 k-points) on 16 vCPUs (AMD EPYC).", "r²SCAN single point (24 atoms, 192 k-points, spin-polarised): 2.2 min on 16 vCPUs (AMD EPYC).", "Together these used 1.9 vCPU-hours."]}}